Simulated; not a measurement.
{"material": "amorphous Si₈₀Mg₁₅B₅ oxynitride with 18% N", "family": "silicate glasses and oxynitrides", "design": {"base": "Si", "second": "B", "second_percent": 5, "third": "Mg", "third_percent": 15, "fourth": null, "fourth_percent": 0, "nitrogen": 18}, "nominal_atomic_percent": {"B": 1.87, "Mg": 5.61, "N": 11.27, "O": 51.34, "Si": 29.91}, "method": "One cell of this glass, which learned potentials quenched from the melt and DFT then relaxed. One cell's values scatter about the glass's. Springs kept the hot anions from pairing. So fast a quench leaves more disorder than a real glass has, and the composition may really crystallise or unmix. VASP then calculated the cells in r²SCAN+rVV10 at one k-point, without spin. A cell counts as relaxed if no force is over 0.15 eV/Å. A learned potential proposes how the ions follow a strain or a field, and directions in which it slides are pinned. That can leave one cell's modulus a fifth too high. The moduli are Voigt's averages, an upper bound. Neighbours are counted within 1.32 times the cation's usual distance to its three nearest anions, and their means are over the cations. The mean bond length averages each kind of bond's median. The formation energy is from the elements' crystals and molecules, whose runs had their own cutoff and k-meshes, with no correction. The electrons' responses are plain r²SCAN's. The spectrum is of independent electrons on a finer mesh, with the empty bands raised by HSE06's shift. Tauc's line is fitted where α is 30,000 to 200,000 per cm, and no gap is given where it ends well below the cells' lowest transitions. The index is at 633 nm, from ε∞ in a finite field, with that spectrum's dispersion.", "check_against_measurements": {"summary": "Against measurements on dense films and bulk glasses of oxides and oxynitrides, this method's mean error, and its root-mean-square error in a change, were: density 1% low and 5% (45 cases); Young's modulus 18% low and 21% (29 cases); index 1% high and 3% (34 cases); dielectric constant κ 3% low and 37% (76 cases); Tauc gap 13% low and 23% (31 cases, and 1 with no value). Over amorphous materials of all sorts, they were 1% high and 2% for 50 bond lengths, and 1% high and 13% for 53 coordination numbers. No formation energy or thermal conductivity was compared.", "properties": {"density": {"bar": "met", "least_change_taken_as_resolved": "12%"}, "Young's modulus": {"bar": "missed, with an error in a change of 21% (23% among films), against a bar of 11% and 64% for predicting no change", "least_change_taken_as_resolved": "26%"}, "refractive index": {"bar": "missed, with an error in a change of 4.1% among films, against a bar of 3.5% and 19% for predicting no change", "least_change_taken_as_resolved": "7%"}, "dielectric constant κ": {"bar": "missed, with an error in a change of 37% (45% among films), against a bar of 15% and 90% for predicting no change", "least_change_taken_as_resolved": "45%"}, "Tauc gap": {"bar": "missed, with an error in a change of 23%, against a bar of 9% and 39% for predicting no change", "least_change_taken_as_resolved": "26%"}, "mean bond length": {"bar": "missed, with an error in a change of 2.7% among films, against a bar of 2% and 22% for predicting no change", "least_change_taken_as_resolved": "4%"}, "mean coordination number": {"bar": "missed, with an error in a change of 13% (15% among films), against a bar of 10% and 69% for predicting no change", "least_change_taken_as_resolved": "17%"}}}, "atoms_in_the_cell": {"B": 1, "Mg": 6, "N": 11, "O": 51, "Si": 30}, "density_g_per_cm3": 2.527, "youngs_modulus_gpa": 96.001, "mean_coordination": 4.054, "mean_bond_length_angstrom": 1.725, "formation_energy_ev_per_atom": -2.557, "static_dielectric_constant": 5.57, "refractive_index": 1.603, "tauc_gap_ev": 4.808, "bulk_modulus_gpa": 67.884, "shear_modulus_gpa": 37.966, "electronic_dielectric_constant": 2.529, "hse06_gap_between_levels_at_gamma_ev": 5.315, "failures": [], "structure_from_the_learned_potential": {"cubic_cell_side_angstrom": 10.914, "positions_angstrom": {"B": [[6.679, 7.739, 8.057]], "Mg": [[9.536, 7.847, 7.286], [0.915, 9.74, 2.618], [8.337, 10.08, 5.823], [8.533, 0.092, 2.916], [4.395, 2.865, 9.585], [10.252, 2.96, 8.267]], "N": [[0.735, 7.3, 6.682], [8.559, 3.094, 9.57], [3.943, 1.894, 0.332], [5.136, 10.777, 7.739], [8.548, 4.646, 1.155], [9.567, 5.689, 7.401], [1.652, 8.361, 4.14], [1.12, 9.396, 8.494], [0.384, 5.465, 5.069], [0.461, 5.296, 1.854], [3.131, 8.989, 6.543]], "O": [[8.534, 0.911, 4.717], [3.239, 3.978, 1.757], [6.886, 6.872, 9.146], [7.46, 0.929, 6.914], [6.36, 6.071, 0.816], [4.439, 6.393, 10.107], [7.635, 0.02, 1.226], [6.91, 4.982, 3.156], [2.596, 2.572, 6.391], [2.612, 7.042, 8.357], [4.173, 7.367, 4.78], [0.228, 2.565, 5.422], [4.383, 1.724, 2.986], [2.635, 10.775, 10.2], [5.329, 7.996, 7.783], [6.016, 4.365, 9.914], [8.833, 8.979, 10.717], [7.05, 4.398, 7.689], [10.649, 4.368, 10.317], [10.493, 0.284, 2.349], [3.91, 10.008, 4.084], [10.134, 8.539, 2.163], [2.774, 5.724, 3.489], [3.476, 3.982, 8.439], [2.698, 8.261, 10.558], [8.891, 3.167, 6.485], [10.03, 7.869, 4.792], [10.831, 1.165, 8.3], [2.189, 1.051, 4.25], [9.862, 9.816, 7.025], [5.012, 4.815, 4.789], [1.17, 1.529, 0.568], [9.688, 3.981, 3.604], [6.102, 2.148, 8.779], [1.004, 4.381, 7.535], [1.96, 5.728, 10.569], [7.618, 5.382, 5.48], [8.965, 6.506, 2.923], [2.677, 10.875, 1.962], [0.592, 9.396, 0.358], [9.77, 0.407, 10.65], [1.151, 0.194, 6.32], [7.411, 10.818, 9.407], [10.522, 6.991, 10.82], [2.97, 5.266, 6.122], [5.855, 3.455, 1.487], [6.799, 2.916, 4.999], [7.641, 8.275, 7.299], [8.179, 9.212, 3.844], [1.404, 3.485, 3.477], [9.817, 2.522, 1.133]], "Si": [[10.162, 8.444, 0.512], [3.397, 0.485, 3.368], [6.513, 0.617, 8.256], [10.569, 1.115, 0.963], [0.195, 10.695, 7.596], [2.943, 6.811, 9.902], [2.654, 0.889, 0.525], [0.448, 5.612, 0.172], [4.579, 9.343, 7.352], [2.62, 4.029, 7.142], [9.644, 5.11, 2.421], [1.902, 8.219, 7.498], [7.942, 2.004, 5.723], [5.968, 6.004, 10.163], [6.878, 4.737, 1.592], [6.568, 4.49, 4.623], [4.381, 2.775, 1.68], [9.166, 8.023, 3.427], [9.302, 3.601, 0.042], [3.182, 8.694, 4.802], [7.073, 3.478, 9.013], [8.341, 4.759, 6.782], [1.728, 9.47, 10.077], [0.21, 5.621, 6.787], [0.632, 7.256, 4.939], [1.998, 4.653, 2.552], [0.164, 3.866, 4.443], [3.742, 5.794, 4.794], [8.311, 10.586, 10.76], [1.547, 1.592, 5.631]]}}, "structure_relaxed_by_dft": {"cubic_cell_side_angstrom": 10.897, "positions_angstrom": {"B": [[6.674, 7.734, 8.015]], "Mg": [[9.532, 7.848, 7.287], [0.919, 9.714, 2.607], [8.295, 10.032, 5.825], [8.517, 0.084, 2.924], [4.39, 2.887, 9.585], [10.251, 2.977, 8.258]], "N": [[0.715, 7.297, 6.667], [8.55, 3.083, 9.539], [3.955, 1.886, 0.338], [5.131, 10.764, 7.704], [8.538, 4.637, 1.144], [9.543, 5.687, 7.415], [1.648, 8.343, 4.123], [1.101, 9.377, 8.491], [0.362, 5.454, 5.062], [0.458, 5.282, 1.849], [3.11, 8.971, 6.527]], "O": [[8.527, 0.889, 4.725], [3.241, 3.974, 1.75], [6.889, 6.874, 9.11], [7.451, 0.958, 6.921], [6.375, 6.095, 0.809], [4.447, 6.396, 10.083], [7.627, 0.023, 1.228], [6.897, 4.994, 3.15], [2.592, 2.571, 6.398], [2.595, 7.025, 8.342], [4.171, 7.357, 4.771], [0.226, 2.553, 5.418], [4.384, 1.728, 2.991], [2.634, 10.756, 10.187], [5.323, 7.983, 7.74], [6.021, 4.372, 9.906], [8.819, 8.963, 10.686], [7.019, 4.364, 7.662], [10.643, 4.349, 10.294], [10.476, 0.27, 2.353], [3.919, 9.997, 4.092], [10.1, 8.514, 2.155], [2.768, 5.71, 3.485], [3.47, 4.005, 8.442], [2.692, 8.24, 10.543], [8.893, 3.173, 6.473], [10.006, 7.877, 4.777], [10.831, 1.182, 8.307], [2.187, 1.047, 4.251], [9.836, 9.814, 7.024], [5.004, 4.797, 4.784], [1.177, 1.525, 0.577], [9.664, 3.949, 3.592], [6.074, 2.141, 8.795], [0.994, 4.38, 7.527], [1.972, 5.704, 10.557], [7.603, 5.389, 5.481], [8.954, 6.48, 2.931], [2.679, 10.855, 1.965], [0.595, 9.379, 0.375], [9.764, 0.4, 10.634], [1.15, 0.191, 6.324], [7.403, 10.804, 9.388], [10.515, 6.976, 10.787], [2.96, 5.261, 6.111], [5.852, 3.464, 1.482], [6.809, 2.915, 4.977], [7.634, 8.277, 7.251], [8.129, 9.186, 3.835], [1.399, 3.474, 3.471], [9.807, 2.515, 1.128]], "Si": [[10.145, 8.426, 0.505], [3.399, 0.485, 3.37], [6.498, 0.623, 8.246], [10.559, 1.108, 0.97], [0.187, 10.688, 7.602], [2.946, 6.793, 9.882], [2.664, 0.886, 0.527], [0.455, 5.592, 0.167], [4.563, 9.33, 7.325], [2.612, 4.033, 7.141], [9.628, 5.086, 2.415], [1.885, 8.206, 7.487], [7.947, 2.004, 5.717], [5.976, 6.014, 10.141], [6.874, 4.748, 1.585], [6.564, 4.492, 4.615], [4.385, 2.773, 1.679], [9.127, 8.004, 3.421], [9.287, 3.585, 0.031], [3.175, 8.679, 4.789], [7.057, 3.465, 9.001], [8.323, 4.758, 6.783], [1.727, 9.453, 10.066], [0.192, 5.618, 6.778], [0.618, 7.245, 4.922], [1.994, 4.64, 2.543], [0.157, 3.854, 4.437], [3.74, 5.784, 4.786], [8.299, 10.571, 10.739], [1.546, 1.587, 5.634]]}}, "run_times": ["melt and quench on the learned potential PET-MAD-S 1.6 (with VASP's single points, to correct its pressure), 6 runs (99 to 104 atoms): 6,287 to 7,248 s each on 4 vCPUs (AMD EPYC).", "r²SCAN+rVV10 relaxation in VASP, 6 runs (99 to 104 atoms): 215 to 470 s each on 16 vCPUs (AMD EPYC, Intel Xeon).", "r²SCAN response to a field in VASP, 4 runs (99 to 104 atoms): 631 to 1,389 s each on 16 vCPUs (AMD EPYC, Intel Xeon).", "r²SCAN+rVV10 force constants in VASP, 4 runs (99 to 104 atoms): 561 to 647 s each on 16 vCPUs (AMD EPYC, Intel Xeon).", "r²SCAN+rVV10 elastic constants in VASP, 6 runs (99 to 104 atoms): 781 to 993 s each on 16 vCPUs (AMD EPYC).", "HSE06 levels in VASP, 4 runs (99 to 104 atoms): 117 to 209 s each on 16 vCPUs (AMD EPYC, Intel Xeon).", "r²SCAN optical spectrum in VASP, 4 runs (99 to 104 atoms): 510 to 813 s each on 16 vCPUs (AMD EPYC, Intel Xeon).", "r²SCAN response to a field in VASP (again, by damped steps, as the Born charges had missed their sum rule) (99 atoms): 3,323 s on 16 vCPUs (AMD EPYC)."]}